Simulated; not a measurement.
{"formula": "MoO2", "space_group": "P4_2/mnm", "property": "lattice thermal conductivity", "of": {"temperature_K": 300}, "method": {"name": "the phonons' Boltzmann equation with three-phonon, four-phonon and isotope scattering but none by electrons or spins, and wave-like tunnelling between branches, on forces from r²SCAN+U", "program": "The DFT code, phono3py 4.13 and FourPhonon 1.3, with our own scripts for the force constants", "known_error": "Our test against measurement left out runs that failed such a check."}, "notes": ["The supercells' electrons are smeared by 0.2 eV, which weakens any anomaly that comes from the Fermi surface.", "Wavevectors q are in the reciprocal axes of the conventional cell.", "The remaining notes are on the crystal's structure and ground state.", "r²SCAN+U can choose the wrong magnetic order, or give one to a crystal that really has none."], "caution": "Some of these results are doubtful; see the notes after them.", "values": {"conductivity_W_per_m_K": null}, "structure": {"cell": {"a": 4.654, "c": 3.202}, "sites": [["Mo", "2a", 0, 0, 0], ["O", "4f", 0.3034, 0.3034, 0]], "relaxed_in": "r²SCAN+U (U = 2.7 eV on Mo)", "starting_structure": "a calculated one from the Materials Project"}, "ground_state": {"method": "r²SCAN+U", "program": "dft", "energy_above_hull_meV_per_atom": 0, "magnetic_order": "ferromagnetic"}, "notes_on_the_results": {"notes": ["The conductivity isn't settled, since the fitted force constants miss the cubic forces by 26.1%, where the limit is 25%. That is a failure of the fit, which in a magnet or a metal can come of the electrons changing their state as the atoms move.", "The solution itself came to 37.1 W/(m K), as a mean over directions. That and the figures below may be far off, and count as no values. The force constants were fitted to the forces in 108 randomly displaced supercells, without the long-range forces of Born charges, which need a gap.", "By direction, the solution came to 30.5 W/(m K) in the plane of a and b, and 50.3 along c.", "The forces are those of its ferromagnetic order at 0 K. Heat that the spins carry is left out, and so is their scattering of phonons. In r²SCAN+U the crystal has no gap, or one of under 0.1 eV. Heat that electrons carry, which is most of a good metal's, is left out, and so is their scattering of phonons. In our test, InAs, InSb and black phosphorus, whose calculated gaps are under 0.1 eV, came within 13% of their measured conductivities. Cu, TiC and θ-TaN came within 15% of the lattice's part in published calculations that have that scattering, but W was 4 times as high. Al was about 2 to 3.5 times as high as published even without it.", "The heat capacity is 2.75 MJ/(m³ K). In displacements as large as classical thermal motion's, the cubic forces are 13% of the harmonic ones. The strongest bonds set that figure, which says little of a loosely held atom. Over all the modes, most of which carry little heat, the phonons' widths are on average 0.6% of their frequencies. Four-phonon collisions make 2% of the scattering of those that carry the heat.", "Half of the heat is carried by phonons below 107 cm⁻¹, and nine tenths below 248, in a spectrum that reaches 609. Half is carried by free paths of over 60 nm, in modes that hold 2.5% of the heat capacity. Half is carried by phonons that are faster than 4.0 km/s, and half by those that live longer than 13 ps. These medians follow whichever modes still carry the heat, so more scattering can raise them.", "By frequency, in steps of 50 cm⁻¹ from zero, the shares of the heat are 13, 32, 23, 13, 9, 4 and 3%, with 3% above 350. By branch, counted from the lowest at each wavevector, the first 6 carry 36, 21, 23, 6, 6 and 4%, and the other 12 together 6%.", "These are the 8 modes with the largest shares of the heat on this mesh of 2,057 wavevectors, each with its number of equivalent wavevectors, its frequency, speed and lifetime, and their joint share: branch 1 at q = (1/11, 0, 1/17), ×8, 35 cm⁻¹, 4.0 km/s, 200 ps, 3.1%; branch 3 at q = (1/11, 0, 1/17), ×8, 70 cm⁻¹, 7.9 km/s, 49 ps, 3.0%; branch 3 at q = (1/11, 0, 0), ×4, 45 cm⁻¹, 6.8 km/s, 82 ps, 2.3%; branch 3 at q = (0, 0, 1/17), ×2, 54 cm⁻¹, 8.7 km/s, 99 ps, 2.0%; branch 1 at q = (1/11, 0, 0), ×4, 27 cm⁻¹, 4.0 km/s, 210 ps, 2.0%; branch 1 at q = (2/11, 1/11, 1/17), ×16, 54 cm⁻¹, 4.4 km/s, 46 ps, 1.3%; branch 3 at q = (1/11, 1/11, 1/17), ×8, 89 cm⁻¹, 7.8 km/s, 20 ps, 1.1%; branch 2 at q = (2/11, 1/11, 1/17), ×16, 72 cm⁻¹, 4.8 km/s, 30 ps, 1.1%. The modes nearest Γ also stand for the longer waves that the mesh misses, so their shares, and those of the lowest frequencies, depend on the mesh.", "It would be 2% higher without four-phonon scattering, 6% higher with one isotope of each element, and 1% lower by relaxation times, which treat every collision as resisting the flow. Tunnelling between modes gives under 0.5% of it. Our own correction for the longest sound waves, which phono3py's mesh samples poorly, gives 8% of the conductivity. In grains of 100 nm, whose walls scatter every phonon, it is 20.9 W/(m K), or 56% as much.", "A separate calculation of its harmonic spectrum, by frozen waves, found no imaginary mode at its own wavevectors.", "The remaining notes are on the crystal's structure and ground state.", "Learned potentials relaxed some other structures of this formula and put them higher, and DFT didn't calculate them, so one may still be lower.", "The crystal comes out as a metal with its U, which suits insulators: a U favours moments, and an order of charges or orbitals that would open a gap can be missed.", "A U works against bonds between atoms of Mo or W, and favours moments in their place: in our tests with r²SCAN, it removed the pairs of MoO₂'s measured structure, and took the real La₂Mo₂O₇ from 9 to 67 meV per atom above the hull. Here such atoms have moments and lie near enough to bond, so those moments, the structure and any gap may be false, and the crystal may seem more stable than it is."]}, "run_times": {"this_property": ["Drawing of randomly displaced supercells: 1 s on 4 vCPUs (Intel Xeon).", "r²SCAN+U single point, 112 runs (spin-polarised): from 26 s (18 atoms, 100 k-points) to 5.4 min (30 atoms, 150 k-points) on 16 vCPUs, summing to 2.5 h.", "phono3py and FourPhonon, phonon Boltzmann transport with three-phonon scattering and randomly sampled four-phonon processes, after a fit of force constants to given forces (6 atoms, 2,057 three-phonon q-points): 5.2 min on 16 vCPUs (Intel Xeon).", "Together these used 41 vCPU-hours."]}}